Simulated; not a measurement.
{"formula": "In3Ga9Al2", "space_group": "Immm", "property": "relaxed structure and formation energy", "method": {"name": "r²SCAN", "program": "dft", "known_error": "On alloys and other crystals with few anions or none in our tests, it missed measured formation enthalpies by 0.05 eV per atom and volumes by 1.5% on average. Its competing phases and elements may have used any of our builds. Put on one zero, their energies agreed within 0.13 meV per atom in nine of ten, but about one magnetic run in fifty ended in another state."}, "notes": ["The hull is built from a list of measured and predicted phases of these elements, in the same method. Most of those were relaxed by a learned potential and then loosely by DFT, which in a few left the potential's cell as it was.", "The states at the Fermi level are averaged over about 0.1 eV.", "A label such as In1 counts that element's sites, in the structure's order.", "The formation energy is relative to tetragonal In, α-Ga and fcc Al.", "Our list of phases has no other structure of this formula, so none was compared."], "values": {"formation_energy_eV_per_atom": 0.081, "energy_above_hull_meV_per_atom": 81, "cohesive_energy_eV_per_atom": 2.77, "band_gap_eV": 0.0, "states_at_fermi_level_per_eV_per_atom": 0.33, "unenhanced_sommerfeld_coefficient_mJ_per_K2_per_mol_of_atoms": 0.77, "density_g_per_cm3": 6.17, "volume_Å3_per_atom": 19.71, "magnetic_order": "none", "dimensions_of_bonding": 3, "is_polar": false, "nearest_neighbours_Å": {"Ga–Ga": 2.61, "Ga–Al": 2.74, "In–Ga": 3.06}, "neighbours": {"In1": "8 Ga at 3.12 Å", "In2": "10 Ga (2 at 3.06, 4 at 3.13 and 4 at 3.15 Å) and 2 Al at 3.13 Å", "Ga1": "4 Ga at 2.95 Å, 4 Al at 2.98 Å and 4 In at 3.06 Å [cuboctahedron]", "Ga2": "4 Ga (1 at 2.65, 2 at 2.72 and 1 at 2.95 Å), 2 Al at 2.74 Å and 2 In at 3.15 Å", "Ga3": "4 Ga (1 at 2.61, 1 at 2.65 and 2 at 2.72 Å), 1 Al at 2.77 Å and 4 In (2 at 3.12 and 2 at 3.13 Å)", "Al": "8 Ga (4 at 2.74, 2 at 2.77 and 2 at 2.98 Å) and 2 In at 3.13 Å"}, "shortest_distances_of_other_pairs_Å": {"In–In": 3.91}, "lowest_mixture_of_other_formulas": [{"formula": "Ga", "share_of_atoms": 0.643}, {"formula": "In", "share_of_atoms": 0.214}, {"formula": "Al", "share_of_atoms": 0.143}], "energy_above_that_mixture_meV_per_atom": 81}, "structure": {"cell": {"a": 4.116, "b": 10.842, "c": 12.369}, "sites": [["In", "2a", 0, 0, 0], ["In", "4i", 0, 0, 0.3165], ["Ga", "2d", 0.5, 0, 0.5], ["Ga", "8l", 0, 0.2841, 0.145], ["Ga", "8l", 0, 0.3796, 0.3423], ["Al", "4h", 0, 0.1982, 0.5]], "relaxed_in": "r²SCAN", "before_relaxation": {"source": "a calculated one from the Alexandria database", "space_group": "Immm", "cell": {"a": 4.133, "b": 11.005, "c": 12.591}, "sites": [["In", "2a", 0, 0, 0], ["In", "4i", 0, 0, 0.3005], ["Ga", "2d", 0.5, 0, 0.5], ["Ga", "8l", 0, 0.2902, 0.1507], ["Ga", "8l", 0, 0.3748, 0.3558], ["Al", "4h", 0, 0.1818, 0.5]]}}, "notes_on_the_results": {"notes": ["DFT reaches this structure both by itself and after a learned potential has taken the relaxation's first steps. No distortion of lower symmetry was looked for, except any that an order of spins or orbitals brings, so the crystal may be unstable against one.", "No moments survive from a start with parallel spins."]}, "run_times": {"relaxation_and_ground_state": ["The learned potential PET-MAD, first guess at the structure, which DFT may not use (14 atoms): 16 s on 4 vCPUs (AMD EPYC).", "r²SCAN single point, 3 runs (14 atoms): from 12 s (135 k-points, light settings) to 16 s (40 k-points, spin-polarised) on 4 vCPUs (AMD EPYC), summing to 44 s.", "r²SCAN single point (14 atoms, 135 k-points, spin-polarised, light settings): 9 s on 16 vCPUs (AMD EPYC).", "r²SCAN relaxation, 5 runs (14 atoms): from 7 s (81 k-points, 3 steps) to 24 s (135 k-points, 11 steps) on 16 vCPUs (AMD EPYC), summing to 87 s.", "r²SCAN single point with band energies (14 atoms, 160 k-points, bands at 135 k-points): 17 s on 16 vCPUs (AMD EPYC).", "Together these used 34 vCPU-minutes."]}}